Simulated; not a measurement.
{"formula": "CsRb3K2F6", "space_group": "C2/m", "property": "effective masses", "method": {"name": "r²SCAN without spin–orbit coupling or phonons, as the bare bands' conductivity masses, averaged over each edge's carriers at 300 K", "program": "The DFT code and BoltzTraP2 26.3.1", "known_error": "We have no test on bands as narrow as its holes', whose masses depend strongly on the functional, and whose real carriers often hop as small polarons, while in our tests the electrons' masses of 12 semiconductors were 8% off HSE06's."}, "notes": ["A carrier's mass is the harmonic mean over directions.", "The distance to the next band is the least at one k-point, among the states within 0.1 eV of the edge.", "Values are capped at 50 mₑ. A heavier mass is only rough, and the interpolation's noise can make it far too light.", "Coordinates of k are in the reciprocal axes of the conventional cell.", "The remaining notes are on the crystal's structure and ground state.", "The gap of a halide in r²SCAN is typically 25 to 35% too narrow, by our tests."], "values": {"electron_mass_mₑ": 0.49, "electron_masses_by_direction_mₑ": {"at 18° from the normal to the ab plane": 0.49, "across that direction": 0.5}, "electron_density_of_states_mass_mₑ": 0.49, "effective_density_of_conduction_states_at_300_K_per_cm3": 8.6e+18, "conduction_bottom_at": "Γ", "distance_to_the_next_conduction_band_eV": 1.64, "hole_mass_mₑ": 4.6, "hole_masses_by_direction_mₑ": {"along [10−1]": 1.6, "along [101]": 47, "along b": "over 50"}, "hole_density_of_states_mass_mₑ": 22, "effective_density_of_valence_states_at_300_K_per_cm3": 2.6e+21, "valence_top_at": "zone-boundary point k = (0.5, 0.5, −0.5)", "distance_to_the_next_valence_band_eV": 0.0}, "structure": {"cell": {"a": 6.87, "b": 11.885, "c": 6.86, "beta": 109.59}, "sites": [["Cs", "2a", 0, 0, 0], ["Rb", "2d", 0, 0.5, 0.5], ["Rb", "4h", 0, 0.1644, 0.5], ["K", "4g", 0, 0.333, 0], ["F", "4i", 0.2729, 0, 0.7555], ["F", "8j", 0.2406, 0.3226, 0.7547]], "relaxed_in": "r²SCAN", "starting_structure": "a calculated one from the Alexandria database"}, "ground_state": {"method": "r²SCAN", "program": "dft", "energy_above_hull_meV_per_atom": 15, "magnetic_order": "none"}, "notes_on_the_results": {"notes": ["The valence band comes within 0.02 eV of its top at Γ too.", "Holes, whose edge lies at the zone-boundary point k = (0.5, 0.5, −0.5): 1.63 mₑ along [10−1], 47.2 along [101] and over 78 along b, with a harmonic mean of 4.64. Their band comes within 0.02 eV of that edge at Γ, where the gap counts as direct. Their density-of-states mass, with all bands and valleys, is 22.0 mₑ. At the edge's own wavevector, the next band lies 0.06 eV lower. Among the states within 0.1 eV of the edge, that vertical distance falls to zero."]}, "run_times": {"this_property": ["r²SCAN single point with band energies, 5 runs (12 atoms, 36 k-points): from 7 s (bands at 68 k-points) to 18 s (bands at 320 k-points) on 16 vCPUs (Intel Xeon), summing to 57 s.", "r²SCAN single point with band energies (12 atoms, 36 k-points, bands at 1 k-point): 6 s on 4 vCPUs (AMD EPYC).", "BoltzTraP2, band interpolation and Boltzmann transport (12 atoms, 14 bands, 591 irreducible k-points): 9 s on 4 vCPUs (AMD EPYC).", "Together these used 16 vCPU-minutes."]}}